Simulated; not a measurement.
{"title": "The binding of In–Ni pairs in Ag", "host": {"structure": "face-centred cubic", "space_group": "Fm-3m (225)", "sites_in_the_supercell": 108, "its_shortest_side_Å": 12.3}, "method": "Plane-wave PAW DFT in VASP 6.6.1, at 0 K and with no zero-point energy, in one periodic supercell of the ideal crystal. The learned potential PET-MAD proposed starts, and r²SCAN relaxed them. PBEsol and RPBE are single points on those structures, scaled to each one's own volume, and might themselves prefer others. All three share r²SCAN's corrections for a denser k-mesh and for elastic images. Relaxations were at a fixed lattice, at 420 eV on a 2×2×2 shifted mesh. The pairs' began shaken, and any symmetry that they nearly ended with was then made exact. The guests' values are from final single points at 500 eV, on a 4×4×4 shifted mesh, with Gaussian smearing of 0.2 eV extrapolated to none. The denser mesh is 6×6×6 shifted, with r²SCAN's density held, so VASP warns of its stress and forces, which aren't used. The potential relaxed 15 placings of the pair, and r²SCAN 3 of those: the nearest few, and the potential's lowest. So a lower form, or a bound one further apart, can have been missed. Alone, Ni was relaxed with spin. No lone moment over 0.15 μB lasted, so the pairs were first relaxed without spin, and their final points started with moments of one sign. A run with spin began with a few cycles of PBEsol+U, which aren't meant to converge, so that its moments started full. No value has a U.", "definitions": "A binding energy is the total energy of the two lone guests' cells, less that of the pair's cell and the perfect one, so it's positive where they attract. It's corrected for each cell's elastic energy with its periodic images, by point dipoles in an anisotropic continuum, from r²SCAN's stresses and stiffness in all three methods. Each guest is on the site that r²SCAN found lowest for it alone, of those listed as tried, and may shift in a pair. Only the lowest place of each sort is given, and another, such as a second kind of void, can lie within 0.03 eV. The host lacks only the atoms that the guests replace. No further vacancy, antisite or third guest takes part, and nothing precipitates, though any of those may lie far lower. Spins are collinear, with no spin–orbit coupling. A relaxation volume is that by which the free crystal would swell, and a moment is that in the atom's own sphere. A guest's neighbours are the host's atoms up to 0.35 Å beyond its nearest. A lone guest's offset of under 0.1 Å from its site may only be left from a shaken start.", "lab_check": "Pairs of two substitutional guests narrowly missed one of our marks against measurements. For five first-neighbour pairs of In in Cu and Ag, measured by perturbed angular correlation (tabulated by Baumvol et al., Phys. Rev. B 22, 5115), r²SCAN's mean error is 0.032 eV, or 29% of their mean binding, where the mark was 30%. But its mean error in their differences is 78% of the mean difference, where the mark was 70%. The sign is right in those five, and in five of six others of In in Ag (measured by Sternik and Królas). The sixth, In–Mn, attracts in the lab, while r²SCAN finds next to no binding. No other host, and no non-metal guest, was checked.", "known_errors": "The cell's size is probably the largest error. Going from 108 to 256 atoms moved r²SCAN's binding energy of the closest pair by 0.004 eV (2%) for Al–Al in Cu and 0.005 (10%) for Cu–Cu in Al, but by 0.08 (48%) for Ti–O in Al, whose greatest fell by 0.06 (60%). So one of under about 0.1 eV may be the cell's, even where the methods agree. Relaxing at the coarser settings can leave 0.02 eV, which is 20% of a weak binding of 0.1 eV. In five cases, denser meshes moved r²SCAN's by up to 0.024 eV (at most 14% of a case's largest), and the other two methods', with the shared correction, by up to 0.04 (at most 42%). In two, a higher cutoff with harder datasets moved them by up to 0.008 eV (5%). Those tests moved a lone guest's relaxation volume by up to 1.3 Å³ (20%). A harder search with the same potential, from another seed, found no lower pair in 6 of 6 cases. All these tests were in Al or Cu, but for one of the self-consistent mesh in Mo. Halving the smearing moves a binding energy by 0.005 eV on average (5% of a weak one), and by up to 0.025. No second code has repeated these values.", "host's_volume_per_atom_Å³": {"r²SCAN": 17.31, "PBEsol": 16.64, "RPBE": 18.67}, "lone_guests_in_r²SCAN": {"In": {"site": "in place of Ag", "neighbours_Å": "12 Ag at 2.93", "off_its_site_Å": 0.0, "Bader_charge": 0.47, "relaxation_volume_Å³": 3.2, "principal_elastic_dipoles_eV": [2.1, 2.1, 2.1]}, "Ni": {"site": "in place of Ag", "neighbours_Å": "12 Ag at 2.84", "off_its_site_Å": 0.0, "Bader_charge": 0.06, "moment_μB": 0.0, "relaxation_volume_Å³": -8.0, "principal_elastic_dipoles_eV": [-5.2, -5.2, -5.2]}}, "pairs": [{"distance_Å": 2.76, "binding_energy_eV": {"r²SCAN": 0.107, "PBEsol": 0.097, "RPBE": 0.08}, "of_which_the_corrections_eV": {"for_images": -0.005, "to_the_densest_mesh": -0.041}, "r²SCAN": {"their_sites'_distance_Å": 2.9, "shared_neighbours": 4, "change_in_relaxation_volume_Å³": 0.5, "host's_largest_move_Å": 0.06, "In": {"neighbours_Å": "4 Ag at 2.86, 2 Ag at 2.93, 4 Ag at 2.97, 1 Ag at 3.00", "off_its_site_Å": 0.11, "Bader_charge": 0.47, "moment_μB": 0.0}, "Ni": {"neighbours_Å": "2 Ag at 2.85, 8 Ag at 2.86, 1 Ag at 2.87", "off_its_site_Å": 0.03, "Bader_charge": 0.02, "moment_μB": 0.0}}}, {"distance_Å": 4.12, "binding_energy_eV": {"r²SCAN": -0.029, "PBEsol": -0.019, "RPBE": -0.031}, "of_which_the_corrections_eV": {"for_images": -0.005, "to_the_densest_mesh": -0.038}, "r²SCAN": {"their_sites'_distance_Å": 4.11, "shared_neighbours": 4, "change_in_relaxation_volume_Å³": 0.7, "host's_largest_move_Å": 0.07, "In": {"neighbours_Å": "4 Ag at 2.92, 8 Ag at 2.93", "off_its_site_Å": 0.01, "Bader_charge": 0.48, "moment_μB": 0.0}, "Ni": {"neighbours_Å": "4 Ag at 2.84, 8 Ag at 2.85", "off_its_site_Å": 0.01, "Bader_charge": 0.06, "moment_μB": 0.0}}}, {"distance_Å": 5.03, "binding_energy_eV": {"r²SCAN": -0.006, "PBEsol": 0.002, "RPBE": -0.013}, "of_which_the_corrections_eV": {"for_images": -0.005, "to_the_densest_mesh": -0.029}, "r²SCAN": {"their_sites'_distance_Å": 5.03, "shared_neighbours": 2, "change_in_relaxation_volume_Å³": 0.6, "host's_largest_move_Å": 0.08, "In": {"neighbours_Å": "5 Ag at 2.92, 3 Ag at 2.93, 2 Ag at 2.94, 2 Ag at 2.95", "off_its_site_Å": 0.02, "Bader_charge": 0.47, "moment_μB": 0.0}, "Ni": {"neighbours_Å": "2 Ag at 2.83, 7 Ag at 2.84, 2 Ag at 2.85, 1 Ag at 2.86", "off_its_site_Å": 0.02, "Bader_charge": 0.06, "moment_μB": 0.0}}}], "greatest_binding_energy_of_these_eV": {"r²SCAN": 0.107, "PBEsol": 0.097, "RPBE": 0.08}, "the_methods'_agreement": {"the_closest_form": "attracts in r²SCAN, PBEsol and RPBE", "each_method's_lowest_form": "attracts in r²SCAN, PBEsol and RPBE", "methods_that_prefer_another_form_than_r²SCAN's_by_over_0.02_eV": "none"}, "pairing_constant": {"about": "The number of pairs over the product of the lone guests' numbers, all three counted per host atom, in a dilute solution at equilibrium. It's summed over the listed forms that bind, each by its number of orientations, and has no vibrational or magnetic entropy, so it's good only to an order of magnitude at best. It's less sure where a lone guest rattles on its site, as F does in Cu, whose 24 orientations could as well count as one. The guests may not move fast enough to reach it.", "log10_at_100_°C": {"r²SCAN": 2.5, "PBEsol": 2.4, "RPBE": 2.2}, "log10_at_400_°C": {"r²SCAN": 1.9, "PBEsol": 1.9, "RPBE": 1.7}}, "atoms_near_r²SCAN's_lowest_pair_Å": "In 0.00 0.00 0.00; Ni 1.96 -1.96 0.00; Ag 3.99 0.04 0.00; Ag -0.04 -3.99 0.00; Ag 1.98 -3.99 2.01; Ag 3.99 -1.98 2.01; Ag 1.98 -3.99 -2.01; Ag 3.99 -1.98 -2.01; Ag 2.00 0.04 2.05; Ag -0.04 -2.00 2.05; Ag 2.00 0.04 -2.05; Ag -0.04 -2.00 -2.05; Ag 3.99 -3.99 0.00; Ag 1.99 2.15 0.00; Ag -2.15 -1.99 0.00; Ag -2.13 0.07 2.06; Ag -0.07 2.13 2.06; Ag -2.13 0.07 -2.06; Ag -0.07 2.13 -2.06; Ag -2.12 2.12 0.00", "doubts": ["Some of these results are doubtful; see the notes after them."], "notes_on_the_results": {"doubts": ["At 4.12 and 5.03 Å, the correction to the densest mesh is over half the size of r²SCAN's binding energy, and a denser one could change it again. The methods share that correction, so their agreement doesn't test it."]}, "run_times": ["a reference's energy against its size, by r²SCAN in VASP (1 atoms): 151 s on 32 vCPUs (AMD EPYC).", "a reference's energy against its size, by PBEsol in VASP (1 atoms): 57 s on 32 vCPUs (AMD EPYC).", "a reference's energy against its size, by RPBE in VASP (1 atoms): 54 s on 32 vCPUs (AMD EPYC).", "a relaxation by r²SCAN at the quick settings, in VASP, 6 runs (108 atoms): 757 to 12,361 s each on 32 vCPUs (AMD EPYC, Intel Xeon).", "the strained host, for its stiffness, by r²SCAN in VASP, 6 runs (1 atoms): 492 to 658 s each on 32 vCPUs (AMD EPYC).", "tests of the perfect cell for a distortion and a moment, by r²SCAN in VASP (108 atoms): 5,151 s on 32 vCPUs (Intel Xeon).", "a single point by r²SCAN at the final settings, and on a denser mesh with its density held, in VASP, 6 runs (108 atoms): 2,325 to 43,516 s each on 32 vCPUs (AMD EPYC).", "a search with the learned potential PET-MAD, 3 runs: 33 to 66 s each on 8 vCPUs (AMD EPYC, Intel Xeon).", "a single point by PBEsol at the final settings, in VASP, 6 runs (108 atoms): 362 to 2,044 s each on 32 vCPUs (AMD EPYC, Intel Xeon).", "a single point by RPBE at the final settings, in VASP, 6 runs (108 atoms): 410 to 3,685 s each on 32 vCPUs (AMD EPYC, Intel Xeon)."]}